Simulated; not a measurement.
{"film": "amorphous In–Ga–Zn oxide (In:Ga:Zn = 3:1:1)", "defect": "one added H", "method": "Plane-wave PAW DFT in VASP 6.6.1, with the potentials In_d, Ga_d_GW, Zn, O and H, at 450 eV, in a periodic amorphous cell of about 72 metal atoms, made self-consistent at the one k-point (¼, ¼, ¼). Each run begins with a rough one in PBEsol, which in a charged cell gives a BRMIX warning, as it starts from neutral atoms. Every run is a single point at a structure that r²SCAN relaxed in our DFT code, in a cell that a learned potential had quenched. A defect's structure is a minimum from a search about one site. It needn't be the lowest there, nor its charge the stable one. The cell has one defect for about 100 O, and a uniform background cancels any charge. Its O are matched to the perfect film's by the least movement, which also names any vacant site, and a distance from the defect is from the nearest of that site and its H. r²SCAN and LAK are meta-GGAs, and HSE06 is a screened hybrid. A shift is a core electron's binding energy, as XPS sees it, less its element's mean in the perfect cell. An initial-state shift has no hole, and is that of the depth of r²SCAN's 1s level, for the metals too. A shift with the hole comes from the cost in total energy of taking an electron from one atom's O 1s, In 3d, Ga 2p or Zn 2p shell and out of the cell, while the valence electrons relax, without spin, and the atoms and the other core electrons are held. That cost less the 1s level's depth is set against its mean over eight O, or two atoms of that metal, drawn at random from the perfect cell, and the difference is added to the initial-state shift. A defect's cell is aligned with the perfect one on the levels of the half of the atoms that lie furthest from the defect. The atoms described are any hydroxyl's O, the nearest metal to any H on metal and, where electrons are trapped, the nearby metal or pair of metals whose spheres gain most s electrons in r²SCAN. Beside an H, those must also match the metals that hold the electrons in our DFT code. If that leaves no O or no metal, the most changed one is added, which is that within 4 Å whose 1s level the defect moves most, up or down. In, Ga and Zn count as bonded to O within 2.65, 2.35 and 2.5 Å, and to H within 2.45, 2.2 and 2.25, and H to O within 1.3.", "film's_making": "The film is modelled by 8 cubic, periodic and stoichiometric cells of 168 atoms, with no surface and no hydrogen of their own. A learned potential cooled each from a melt, at 10 K/ps from 1,900 to 700 K, at no pressure. r²SCAN relaxed the cells to zero pressure, though a cube keeps a shear stress of about 1 GPa, and aged them: it put a vacancy (neutral, and +2) or a proton at each O, or a hydride beside each metal atom, relaxed, undid that and relaxed again, and kept any form that was over 0.04 eV lower with no O–O or metal–metal bond. A wider search can still find lower ones. A sputtered or ALD film isn't made so, and its structure may differ.", "known_errors": "An initial-state shift can have the wrong sign beside a defect: in our first 450 or so defects, r²SCAN's hole added 0.4 to 1.0 eV at a hydroxyl, and took 0.3 to 1.0 eV from a metal with trapped electrons, 0.2 ± 0.1 from a hydride's metal and 0.1 ± 0.2 from an O beside a vacancy. Beside a charged defect that was alone, with no free carriers, the shifts would be roughly 0.2 eV higher for each positive charge and lower for each negative one, which can be 100% of them, and that isn't added. The few drawn atoms leave the zero of the shifts with a hole unsure by about 0.04 eV, or 8% of a shift of 0.5 eV. In five defects' cells, a cutoff of 600 eV or four k-points moved r²SCAN's shifts by at most 0.01 eV, or 2% of their mean size. Between gases, such shifts were within about 5% of those of PySCF with all electrons, though each metal had only two or three gases. No larger cell was tried, and no second code has repeated a film.", "lab_check": "Against hydroxyls' measured O 1s shifts in eight crystalline hydroxides and oxyhydroxides, r²SCAN's were 14% (0.16 eV) off on average, mostly too small, which passes our bar of 25%. LAK's and HSE06's were 12% off. In amorphous InGaZnO₄, ZnGa₂O₄ and ZnAl₂O₄, seven separations of O 1s from a metal's line, less the same in that metal's own oxide, were 92% (0.23 eV) off in r²SCAN, which misses that bar, though the sources themselves scatter by 0.1 to 0.3 eV. The shifts of metal–metal bonds in GaSe and InSe had the right sign and were 33% too small, but are too few for a test. No shift at a vacancy or a hydride was checked.", "series": "XPS shifts: added H atoms in amorphous In–Ga–Zn oxide (In:Ga:Zn = 3:1:1)", "cell": {"name": "cell 4, site 93", "atoms_with_no_defect": "In42 Ga14 Zn14 O98", "side_Å": 13.01, "film's_density_g/cm³": 6.27}, "charge": "−1", "hydrogen_is": "H on metal", "atoms_within_4_Å_of_the_defect_or_described_below,_by_their_numbers_in_this_cell,_xyz_in_Å": "H 168: 0.00 0.00 0.00; Ga 53: 0.98 0.58 1.08; Ga 48: -1.52 -1.47 -0.18; O 76: -2.33 0.18 0.02; O 100: 0.12 -2.16 -0.92; O 86: 0.96 1.78 -1.37; O 84: -0.30 0.19 2.48; O 104: 2.54 -0.34 0.87; O 142: 1.26 2.38 1.30; Ga 45: -0.27 1.51 -2.66; In 29: -2.22 1.30 1.86; In 35: -0.05 3.18 -0.14; O 79: -0.59 -0.24 -3.22; O 93: -1.99 -2.20 1.47; O 126: -1.60 2.45 -1.70; In 37: 2.56 -2.30 0.07; O 136: 1.26 -2.69 1.78; In 3: -0.43 -2.08 2.84; In 2: 0.93 -1.68 -3.00; O 129: -2.52 -2.55 -1.37; O 85: -1.46 3.31 1.41; In 9: -3.39 1.45 -1.25", "about_this_form": ["This form came from a search for H on metal, which usually isn't the lowest at this charge: in r²SCAN a hydroxyl beside a metal–metal bond is often lower."], "atoms": [{"line": "O 1s of atom 86", "is": "the most changed O within 4 Å", "neighbours_(and_how_many_O_each_metal_has)": "Ga at 1.80 Å (4 O), Zn at 1.94 Å (4 O), In at 2.12 Å (5 O)", "from_the_defect_Å": 2.45, "in_the_perfect_film": "Ga at 1.89 Å (4 O), Zn at 2.09 Å (4 O), Ga at 2.12 Å (4 O), In at 2.21 Å (5 O)", "moved_from_there_Å": 0.43, "initial-state_shift_in_r²SCAN_eV": -0.52, "of_which_the_change_from_the_perfect_film_eV": -0.96, "shift_with_the_hole_eV": {"r²SCAN": -0.44, "LAK": -0.5, "HSE06": -0.47}}, {"line": "Ga 2p of atom 53", "is": "the nearest metal to an H on metal", "neighbours": "O at 1.82, 1.84 and 1.94 Å; H at 1.56 Å; nearest metal In at 3.05 Å", "from_the_defect_Å": 1.56, "in_the_perfect_film": "O at 1.78, 1.82, 1.88 and 2.12 Å; nearest metal In at 2.95 Å", "moved_from_there_Å": 0.27, "initial-state_shift_in_r²SCAN_eV": -0.51, "of_which_the_change_from_the_perfect_film_eV": -0.76, "shift_with_the_hole_eV": {"r²SCAN": -0.73, "LAK": -0.77, "HSE06": -0.78}}], "other_atoms_within_4_Å": {"columns": "the atom (and its neighbours), its distance from the defect in Å, its initial-state shift in r²SCAN, and the change in that from the perfect film, in eV", "rows": ["Ga 48 (4 O and 1 H, was 4 O) 2.12 -0.18 0.05", "O 76 (In2Ga) 2.34 -0.33 -0.22", "O 100 (In3Ga, was In2Ga) 2.35 -0.38 -0.09", "O 84 (In3Ga) 2.51 0.04 -0.35", "O 104 (In2Ga) 2.70 -0.36 -0.32", "O 142 (In2Ga) 2.99 -0.58 -0.22", "Ga 45 (4 O) 3.07 -0.33 -0.46", "In 29 (6 O) 3.17 0.08 0.02", "In 35 (5 O) 3.19 -0.05 -0.29", "O 79 (In2Ga2) 3.28 -0.04 0.04", "O 93 (In3Ga) 3.31 -0.10 -0.13", "O 126 (In2GaZn) 3.39 0.27 -0.13", "In 37 (7 O, was 6 O) 3.44 -0.26 0.01", "O 136 (In3Zn) 3.46 -0.09 -0.06", "In 3 (5 O) 3.55 0.02 -0.07", "In 2 (6 O) 3.57 0.02 0.00", "O 129 (In3Ga) 3.84 -0.14 -0.10", "O 85 (In3Zn) 3.88 -0.22 0.00", "In 9 (5 O) 3.89 -0.02 -0.19"]}, "initial-state_shifts_in_r²SCAN_of_the_cell's_98_O": {"mean_change_from_the_perfect_film_of_the_12_within_4_Å_eV": -0.21, "greatest_eV": {"here": 0.75, "at_the_same_sites_in_the_perfect_film": 0.81}, "number_over_+0.8_eV": {"here": 0, "at_the_same_sites_in_the_perfect_film": 1}}, "rough_addition_to_the_shifts_beside_the_defect_if_it_were_alone,_with_no_background_or_free_carriers,_as_a_point_charge_in_the_film's_calculated_static_permittivity_eV": -0.19, "mean_seconds_for_one_hole_on_16_vCPUs,_with_the_last_two_starting_from_r²SCAN's_orbitals": {"the start in PBEsol": 320, "r²SCAN": 546, "LAK": 688, "HSE06": 3316}, "run_times": ["r²SCAN ground state, with core levels and field gradients, in VASP, 2 runs (168 to 169 atoms): 824 to 842 s each on 16 vCPUs (AMD EPYC, Intel Xeon).", "single points with a core hole in r²SCAN, then LAK, then HSE06, in VASP, 2 runs (169 atoms): 3,513 to 6,233 s each on 16 vCPUs (AMD EPYC, Intel Xeon).", "LAK ground state, with core levels and field gradients, in VASP (169 atoms): 856 s on 16 vCPUs (AMD EPYC).", "HSE06 ground state, with core levels and field gradients, in VASP (169 atoms): 3,259 s on 16 vCPUs (AMD EPYC)."]}